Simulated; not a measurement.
{"formula": "Nb2VRu3", "space_group": "P4/mmm", "property": "electric field gradients and quadrupole couplings", "method": {"name": "r²SCAN", "program": "dft", "known_error": "In our tests on 74 crystals, 83 quadrupole couplings of various elements lay typically 10% from the measured ones, and within 25% four times in five, though small ones can be far off."}, "notes": ["The gradients are for atoms at rest. Vzz is the tensor's principal value of largest size. A coupling is the size of eQVzz/h, for the isotope's tabulated quadrupole moment Q (Stone, IAEA, INDC(NDS)-0833, 2021). A site's number counts its element's sites in the structure's order."], "caution": "Some of these results are doubtful; see the notes after them.", "structure": {"cell": {"a": 2.972, "c": 10.164}, "sites": [["Nb", "2g", 0, 0, 0.3268], ["V", "1a", 0, 0, 0], ["Ru", "1d", 0.5, 0.5, 0.5], ["Ru", "2h", 0.5, 0.5, 0.1419]], "relaxed_in": "r²SCAN", "starting_structure": "a calculated one from the Alexandria database"}, "values": {"sites": {"Nb": {"Vzz_1e21_V_per_m2": -0.24, "asymmetry": 0.0, "Vzz_axis": "along c", "isotope": "93Nb", "quadrupole_coupling_size_MHz": 1.82, "highest_NQR_line_MHz": 0.304}, "V": {"Vzz_1e21_V_per_m2": 1.06, "asymmetry": 0.0, "isotope": "51V", "quadrupole_coupling_size_MHz": 1.33, "highest_NQR_line_MHz": 0.286}, "Ru1": {"Vzz_1e21_V_per_m2": 7.54, "asymmetry": 0.0, "isotope": "101Ru", "quadrupole_coupling_size_MHz": 83.9, "highest_NQR_line_MHz": 25.2}, "Ru2": {"Vzz_1e21_V_per_m2": -1.65, "asymmetry": 0.0, "isotope": "101Ru", "quadrupole_coupling_size_MHz": 18.3, "highest_NQR_line_MHz": 5.49}}}, "ground_state": {"method": "r²SCAN", "program": "dft", "energy_above_hull_meV_per_atom": 57, "magnetic_order": "none"}, "notes_on_the_results": {"notes": ["At Nb, a coarser mesh of k-points changes the gradient by 16%.", "By Löwdin's projections, Nb's d orbitals hold 4.19 electrons, and dxy + dx²−y² − (dxz + dyz)/2 − dz² is +0.03, with z along the axis of Vzz. These counts move charge from anions to cations, so they compare only between sites with like neighbours, and to about 0.03 electron. A positive imbalance makes Vzz more positive, but uneven p orbitals, which aren't counted, often outweigh it.", "At V, Ru1 and Ru2, a coarser mesh of k-points may change the gradient by up to a quarter, or by 0.04 × 10²¹ V/m² where it is small."]}, "run_times": {"this_property": ["r²SCAN single point with electric field gradients (6 atoms, 4,410 k-points): 13 s on 16 vCPUs (AMD EPYC).", "r²SCAN single point with electric field gradients (6 atoms, 2,048 k-points): 56 s on 4 vCPUs (Intel Xeon).", "r²SCAN single point (6 atoms, 972 k-points): 23 s on 4 vCPUs (Intel Xeon).", "Together these used 8.7 vCPU-minutes."]}}